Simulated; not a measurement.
{"formula": "Er4I5", "space_group": "C2/m", "property": "magnetic moments under pressure", "method": {"name": "r²SCAN+rVV10, from cells of slightly less and more volume with the shape and atoms relaxed, at 0 K", "program": "our DFT code", "known_error": "In our tests of r²SCAN on three strongly magnetic metals, the net moment's fall with pressure was within 12% of the measured one in two of them, but three times too small in YFe₂, and in 29 crystals whose d ln m/d ln V was 1 or more, another meta-GGA found no magnetic order in half, and typically differed by a factor of two in the rest; none of those tests used our PAW files with 4f in the core."}, "notes": ["The values leave out spin–orbit coupling.", "The remaining notes are on the crystal's structure and ground state.", "Er is calculated as trivalent, with its 4f electrons held in the core, so their moment and levels are left out. Its PAW file is pslibrary's, regenerated with an added f projector that was set by agreement with VASP.", "Without a U, r²SCAN+rVV10 can turn an insulating oxide or halide with moments into a metal.", "The ground state's values with spin–orbit coupling are our DFT code's without it, plus the changes that VASP finds in r²SCAN, since our DFT code can't add it with our PAW files that hold 4f electrons in the core.", "r²SCAN+rVV10 can give a metal moments that are too large, or that the real one lacks, and can choose the wrong order."], "caution": "Some of these results are doubtful; see the notes after them.", "values": {"log_moment_slope_with_log_volume": null, "hydrostatic_bulk_modulus_GPa": 26.1}, "structure": {"cell": {"a": 18.278, "b": 3.951, "c": 8.506, "beta": 103.25}, "sites": [["Er", "4i", 0.1284, 0, 0.5653], ["Er", "4i", 0.499, 0, 0.7017], ["I", "2a", 0, 0, 0], ["I", "4i", 0.3251, 0, 0.674], ["I", "4i", 0.3316, 0, 0.1536]], "relaxed_in": "r²SCAN+rVV10", "starting_structure": "a calculated one from the Materials Project"}, "ground_state": {"method": "r²SCAN+rVV10", "program": "our DFT code", "energy_above_hull_meV_per_atom": 58, "magnetic_order_without_4f_moments": "antiferromagnetic", "kind_of_order_is_decided_in_this_method": false}, "notes_on_the_results": {"notes": ["With 2% less and more volume (steps of 0.02 in ln V), and the shape and atoms relaxed, in the same magnetic order, the pressure changes by +0.59 and −0.45 GPa, which is a bulk modulus of 26.1 GPa. Each 1% of volume changes a by 0.44%, b by 0.32% and c by 0.23%, and the angles too.", "The integral of the spin density's size, which is 0.17 μB per atom, changes by −3.08% when squeezed and by +5.65% when stretched. Those make no single slope, as where the spin state changes. The squeezed side alone gives a d ln m/d ln V of 1.54 and the stretched side 2.83, and neither counts as a result.", "The remaining notes are on the crystal's structure and ground state.", "Started from a learned potential's guess instead, DFT relaxes the crystal into another form, with space group C2/m and 36.71 Å³ per atom, which is 5 meV per atom lower.", "Another structure of this formula, one from the Materials Project in space group C2/m too but with its atoms arranged differently, lies 5 meV per atom below the crystal."]}, "run_times": {"this_property": ["Our DFT code, r²SCAN+rVV10 relaxation in a fixed cell, 11 runs (18 atoms, 168 k-points, spin-polarised): from 3.9 min to 10 min (both of those: 4 steps) on 16 vCPUs, summing to 67 min."]}}